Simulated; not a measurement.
{"series": "Ions by the loss of H from MH(vinyl), in the gas", "what_changes": "the central atom, M", "about": "These values are gathered from the members' own records, and the series may have further members that aren't given here. A pair of members is compared in the methods that have both. The methods disagree on it if two put it in opposite orders, each by more than any stated margin, and it's otherwise too close to tell if one is within that margin. Signs are counted likewise. A percentage is null where the mean size is within the margin. Agreement between methods doesn't show that they're right.", "quantities": [{"quantity": "the threshold at 0 K of dissociative attachment, with the electron on what is lost, in eV", "methods_and_checks": ["A threshold is the least energy that an electron has to bring for the parts at rest, with no barrier or resonance calculated, and a negative one means that the step gives out energy. Single points in PySCF, in a triple-zeta basis with diffuse functions (quadruple zeta for CCSD(T)), on ωB97X-D3(BJ) structures, with a shared spin–orbit shift and, unless the value is vertical, zero-point energy. A member may never have been made. Each ion has the lowest form that any start reached. Other isomers weren't searched for, and may lie lower. Thresholds of attachment aren't checked against measurements."], "members": [{"member": "e⁻ + MgH(vinyl) → Mg(vinyl) + H⁻", "ωB97M-V": 2.3, "PBE0-D3(BJ)": 2.19, "r²SCAN-D4": 2.16, "B2GP-PLYP-D3(BJ)": 2.35, "CCSD(T)": 2.27}, {"member": "e⁻ + ZnH(vinyl) → Zn(vinyl) + H⁻", "ωB97M-V": 2.68, "PBE0-D3(BJ)": 2.67, "r²SCAN-D4": 2.65, "B2GP-PLYP-D3(BJ)": 2.81, "CCSD(T)": 2.71}, {"member": "e⁻ + AlH(vinyl) → Al(vinyl) + H⁻", "ωB97M-V": 1.06, "PBE0-D3(BJ)": 1.42, "r²SCAN-D4": 1.52, "B2GP-PLYP-D3(BJ)": 1.43, "CCSD(T)": 1.21}, {"member": "e⁻ + SiH(vinyl) → Si(vinyl) + H⁻", "ωB97M-V": 2.48, "PBE0-D3(BJ)": 2.45, "r²SCAN-D4": 2.33, "B2GP-PLYP-D3(BJ)": 2.66, "CCSD(T)": 2.51}, {"member": "e⁻ + GeH(vinyl) → Ge(vinyl) + H⁻", "ωB97M-V": 2.17, "PBE0-D3(BJ)": 2.24, "r²SCAN-D4": 2.17, "B2GP-PLYP-D3(BJ)": 2.37, "CCSD(T)": 2.24}, {"member": "e⁻ + SnH(vinyl) → Sn(vinyl) + H⁻", "ωB97M-V": 1.86, "PBE0-D3(BJ)": 1.93, "r²SCAN-D4": 1.87, "B2GP-PLYP-D3(BJ)": 2.02, "CCSD(T)": 1.9}, {"member": "e⁻ + AsH(vinyl) → As(vinyl) + H⁻", "ωB97M-V": 2.15, "PBE0-D3(BJ)": 2.27, "r²SCAN-D4": 2.22, "B2GP-PLYP-D3(BJ)": 2.33, "CCSD(T)": 2.17}, {"member": "e⁻ + SeH(vinyl) → Se(vinyl) + H⁻", "ωB97M-V": 2.29, "PBE0-D3(BJ)": 2.42, "r²SCAN-D4": 2.34, "B2GP-PLYP-D3(BJ)": 2.51, "CCSD(T)": 2.39}, {"member": "e⁻ + TeH(vinyl) → Te(vinyl) + H⁻", "ωB97M-V": 1.86, "PBE0-D3(BJ)": 2.0, "r²SCAN-D4": 1.92, "B2GP-PLYP-D3(BJ)": 2.07, "CCSD(T)": 1.94}], "agreement": {"margin": 0.05, "all methods": {"on_each_member's_sign": {"agree": 9, "disagree": 0}, "on_each_pair's_order": {"agree": 30, "disagree": 1, "too_close_to_tell": 5}}, "PBE0-D3(BJ) against ωB97M-V": {"on_each_member's_sign": {"agree": 9, "disagree": 0}, "on_each_pair's_order": {"agree": 30, "disagree": 1, "too_close_to_tell": 5}, "mean_difference": 0.0822, "mean_absolute_difference_as_percent_of_the_mean_size": 5.5, "mean_absolute_difference_in_changes_between_members_as_percent_of_their_mean_size": 29.1}, "r²SCAN-D4 against ωB97M-V": {"on_each_member's_sign": {"agree": 9, "disagree": 0}, "on_each_pair's_order": {"agree": 30, "disagree": 1, "too_close_to_tell": 5}, "mean_difference": 0.0367, "mean_absolute_difference_as_percent_of_the_mean_size": 5.1, "mean_absolute_difference_in_changes_between_members_as_percent_of_their_mean_size": 35.3}, "B2GP-PLYP-D3(BJ) against ωB97M-V": {"on_each_member's_sign": {"agree": 9, "disagree": 0}, "on_each_pair's_order": {"agree": 31, "disagree": 0, "too_close_to_tell": 5}, "mean_difference": 0.189, "mean_absolute_difference_as_percent_of_the_mean_size": 9.0, "mean_absolute_difference_in_changes_between_members_as_percent_of_their_mean_size": 17.8}, "CCSD(T) against ωB97M-V": {"on_each_member's_sign": {"agree": 9, "disagree": 0}, "on_each_pair's_order": {"agree": 32, "disagree": 0, "too_close_to_tell": 4}, "mean_difference": 0.0544, "mean_absolute_difference_as_percent_of_the_mean_size": 2.9, "mean_absolute_difference_in_changes_between_members_as_percent_of_their_mean_size": 11.8}}}, {"quantity": "the threshold at 0 K of dissociative ionisation, in eV", "methods_and_checks": ["A threshold is the least energy that an electron has to bring for the parts at rest, with no barrier or resonance calculated, and a negative one means that the step gives out energy. Single points in PySCF, in a triple-zeta basis with diffuse functions (quadruple zeta for CCSD(T)), on ωB97X-D3(BJ) structures, with a shared spin–orbit shift and, unless the value is vertical, zero-point energy. A member may never have been made. Each ion has the lowest form that any start reached. Other isomers weren't searched for, and may lie lower. The check that follows covers only the members that are marked as within it. On 16 measured thresholds of dissociative ionisation (of halomethanes, three hydrides and three carbonyls), ωB97M-V is off by a mean of 0.25 eV (2.1%), which passes the limit of 3% that was set beforehand, as do its trends."], "members": [{"member": "e⁻ + MgH(vinyl) → Mg(vinyl)⁺ + H + 2 e⁻", "ωB97M-V": 9.68, "PBE0-D3(BJ)": 9.55, "r²SCAN-D4": 9.63, "B2GP-PLYP-D3(BJ)": 9.54, "CCSD(T)": 9.67}, {"member": "e⁻ + AlH(vinyl) → Al(vinyl)⁺ + H + 2 e⁻", "ωB97M-V": 9.63, "PBE0-D3(BJ)": 9.69, "r²SCAN-D4": 9.79, "B2GP-PLYP-D3(BJ)": 9.67, "CCSD(T)": 9.84}, {"member": "e⁻ + SiH(vinyl) → Si(vinyl)⁺ + H + 2 e⁻", "ωB97M-V": 9.82, "PBE0-D3(BJ)": 9.9, "r²SCAN-D4": 9.97, "B2GP-PLYP-D3(BJ)": 9.9, "CCSD(T)": 10.04}, {"member": "e⁻ + GeH(vinyl) → Ge(vinyl)⁺ + H + 2 e⁻", "ωB97M-V": 9.68, "PBE0-D3(BJ)": 9.68, "r²SCAN-D4": 9.8, "B2GP-PLYP-D3(BJ)": 9.67, "CCSD(T)": 9.82}, {"member": "e⁻ + SnH(vinyl) → Sn(vinyl)⁺ + H + 2 e⁻", "ωB97M-V": 9.31, "PBE0-D3(BJ)": 9.26, "r²SCAN-D4": 9.36, "B2GP-PLYP-D3(BJ)": 9.2, "CCSD(T)": 9.36}, {"member": "e⁻ + AsH(vinyl) → As(vinyl)⁺ + H + 2 e⁻", "ωB97M-V": 11.11, "PBE0-D3(BJ)": 11.15, "r²SCAN-D4": 11.29, "B2GP-PLYP-D3(BJ)": 11.01, "CCSD(T)": 11.21}, {"member": "e⁻ + SeH(vinyl) → Se(vinyl)⁺ (rearranged) + H + 2 e⁻", "note": "Se(vinyl)⁺ has 1 new Se–C contact at a bonding distance (2.01 Å). So this value isn't comparable with an intact ion's. The triplet of Se(vinyl)⁺ lies too close to its singlet to be sure of its spin.", "ωB97M-V": 11.61, "PBE0-D3(BJ)": 11.49, "r²SCAN-D4": 11.51, "B2GP-PLYP-D3(BJ)": 11.46, "CCSD(T)": 11.56}, {"member": "e⁻ + TeH(vinyl) → Te(vinyl)⁺ + H + 2 e⁻", "ωB97M-V": 10.9, "PBE0-D3(BJ)": 10.79, "r²SCAN-D4": 10.77, "B2GP-PLYP-D3(BJ)": 10.78, "CCSD(T)": 10.93}], "agreement": {"margin": 0.05, "all methods": {"on_each_member's_sign": {"agree": 8, "disagree": 0}, "on_each_pair's_order": {"agree": 25, "disagree": 0, "too_close_to_tell": 3}}, "PBE0-D3(BJ) against ωB97M-V": {"on_each_member's_sign": {"agree": 8, "disagree": 0}, "on_each_pair's_order": {"agree": 25, "disagree": 0, "too_close_to_tell": 3}, "mean_difference": -0.0288, "mean_absolute_difference_as_percent_of_the_mean_size": 0.7, "mean_absolute_difference_in_changes_between_members_as_percent_of_their_mean_size": 10.5}, "r²SCAN-D4 against ωB97M-V": {"on_each_member's_sign": {"agree": 8, "disagree": 0}, "on_each_pair's_order": {"agree": 25, "disagree": 0, "too_close_to_tell": 3}, "mean_difference": 0.0475, "mean_absolute_difference_as_percent_of_the_mean_size": 1.1, "mean_absolute_difference_in_changes_between_members_as_percent_of_their_mean_size": 15.2}, "B2GP-PLYP-D3(BJ) against ωB97M-V": {"on_each_member's_sign": {"agree": 8, "disagree": 0}, "on_each_pair's_order": {"agree": 25, "disagree": 0, "too_close_to_tell": 3}, "mean_difference": -0.0638, "mean_absolute_difference_as_percent_of_the_mean_size": 0.9, "mean_absolute_difference_in_changes_between_members_as_percent_of_their_mean_size": 10.4}, "CCSD(T) against ωB97M-V": {"on_each_member's_sign": {"agree": 8, "disagree": 0}, "on_each_pair's_order": {"agree": 25, "disagree": 0, "too_close_to_tell": 3}, "mean_difference": 0.0862, "mean_absolute_difference_as_percent_of_the_mean_size": 1.0, "mean_absolute_difference_in_changes_between_members_as_percent_of_their_mean_size": 12.3}}}, {"quantity": "the threshold at 0 K of dissociative attachment, with the electron on what remains, in eV", "methods_and_checks": ["A threshold is the least energy that an electron has to bring for the parts at rest, with no barrier or resonance calculated, and a negative one means that the step gives out energy. Single points in PySCF, in a triple-zeta basis with diffuse functions (quadruple zeta for CCSD(T)), on ωB97X-D3(BJ) structures, with a shared spin–orbit shift and, unless the value is vertical, zero-point energy. A member may never have been made. Each ion has the lowest form that any start reached. Other isomers weren't searched for, and may lie lower. Thresholds of attachment aren't checked against measurements."], "members": [{"member": "e⁻ + MgH(vinyl) → Mg(vinyl)⁻ + H", "ωB97M-V": 2.06, "PBE0-D3(BJ)": 1.85, "r²SCAN-D4": 1.98, "B2GP-PLYP-D3(BJ)": 1.96, "CCSD(T)": 1.94}, {"member": "e⁻ + AlH(vinyl) → Al(vinyl)⁻ + H", "ωB97M-V": 1.83, "PBE0-D3(BJ)": 1.72, "r²SCAN-D4": 1.79, "B2GP-PLYP-D3(BJ)": 1.87, "CCSD(T)": 1.79}, {"member": "e⁻ + SiH(vinyl) → Si(vinyl)⁻ + H", "ωB97M-V": 2.27, "PBE0-D3(BJ)": 1.85, "r²SCAN-D4": 1.74, "B2GP-PLYP-D3(BJ)": 2.13, "CCSD(T)": 2.13}, {"member": "e⁻ + GeH(vinyl) → Ge(vinyl)⁻ + H", "ωB97M-V": 1.96, "PBE0-D3(BJ)": 1.7, "r²SCAN-D4": 1.6, "B2GP-PLYP-D3(BJ)": 1.88, "CCSD(T)": 1.88}, {"member": "e⁻ + SnH(vinyl) → Sn(vinyl)⁻ + H", "ωB97M-V": 1.63, "PBE0-D3(BJ)": 1.41, "r²SCAN-D4": 1.33, "B2GP-PLYP-D3(BJ)": 1.54, "CCSD(T)": 1.53}, {"member": "e⁻ + AsH(vinyl) → As(vinyl)⁻ + H", "ωB97M-V": 1.89, "PBE0-D3(BJ)": 1.82, "r²SCAN-D4": 1.83, "B2GP-PLYP-D3(BJ)": 1.81, "CCSD(T)": 1.85}, {"member": "e⁻ + SeH(vinyl) → Se(vinyl)⁻ + H", "ωB97M-V": 1.05, "PBE0-D3(BJ)": 1.0, "r²SCAN-D4": 1.0, "B2GP-PLYP-D3(BJ)": 0.98, "CCSD(T)": 1.03}, {"member": "e⁻ + TeH(vinyl) → Te(vinyl)⁻ + H", "ωB97M-V": 0.74, "PBE0-D3(BJ)": 0.69, "r²SCAN-D4": 0.69, "B2GP-PLYP-D3(BJ)": 0.68, "CCSD(T)": 0.71}], "agreement": {"margin": 0.05, "all methods": {"on_each_member's_sign": {"agree": 8, "disagree": 0}, "on_each_pair's_order": {"agree": 21, "disagree": 5, "too_close_to_tell": 2}}, "PBE0-D3(BJ) against ωB97M-V": {"on_each_member's_sign": {"agree": 8, "disagree": 0}, "on_each_pair's_order": {"agree": 23, "disagree": 1, "too_close_to_tell": 4}, "mean_difference": -0.174, "mean_absolute_difference_as_percent_of_the_mean_size": 10.3, "mean_absolute_difference_in_changes_between_members_as_percent_of_their_mean_size": 24.9}, "r²SCAN-D4 against ωB97M-V": {"on_each_member's_sign": {"agree": 8, "disagree": 0}, "on_each_pair's_order": {"agree": 22, "disagree": 4, "too_close_to_tell": 2}, "mean_difference": -0.184, "mean_absolute_difference_as_percent_of_the_mean_size": 10.9, "mean_absolute_difference_in_changes_between_members_as_percent_of_their_mean_size": 34.2}, "B2GP-PLYP-D3(BJ) against ωB97M-V": {"on_each_member's_sign": {"agree": 8, "disagree": 0}, "on_each_pair's_order": {"agree": 26, "disagree": 1, "too_close_to_tell": 1}, "mean_difference": -0.0725, "mean_absolute_difference_as_percent_of_the_mean_size": 4.9, "mean_absolute_difference_in_changes_between_members_as_percent_of_their_mean_size": 9.0}, "CCSD(T) against ωB97M-V": {"on_each_member's_sign": {"agree": 8, "disagree": 0}, "on_each_pair's_order": {"agree": 27, "disagree": 0, "too_close_to_tell": 1}, "mean_difference": -0.0713, "mean_absolute_difference_as_percent_of_the_mean_size": 4.2, "mean_absolute_difference_in_changes_between_members_as_percent_of_their_mean_size": 9.0}}}]}